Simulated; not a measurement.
{"material": "amorphous Si₉₄Ca₆ oxide", "nominal_atomic_percent": {"Ca": 2.04, "O": 65.99, "Si": 31.97}, "how_its_cells_were_made": "The learned potential PET-MAD-S 1.6 cooled 6 melts of about 100 atoms (starting temperature 4300 to 4500 K) at 95 to 99 K/ps, with its pressure corrected to DFT's, to 45% of their starting temperature, and then to 300 K in a few ps. VASP, in r²SCAN+rVV10 without spin, then relaxed each glass's atoms and volume at 0 K. Springs kept the hot anions from pairing. So fast a quench leaves more disorder than a real glass has, and the composition may really crystallise or unmix.", "cells": 6, "density": {"method": "The volume that VASP's r²SCAN+rVV10 gave after the learned potential's quench.", "known_error": "It was 4% from the measured density (root mean square) in 45 oxide glasses and dense films.", "g_per_cm3": 2.35}, "thermal_conductivity": {"method": "Calculated by the harmonic theory of Allen and Feldman, in r²SCAN+rVV10 without spin, by our plane-wave PAW DFT code. That relaxed each cell's atoms again at its volume, to 0.003 eV/Å, and found its force constants by perturbation theory, at 500 eV and Γ. They were interpolated to 4×4×4 wavevectors, with the long-ranged forces of the Born charges. A mode's diffusivity sums its couplings to the others by the heat flux, and we gave that sum's delta function a Gaussian's standard deviation of 1.5 meV, which is four spacings of the lower half of the modes. The modes have Bose–Einstein statistics, and the structure is frozen at every temperature. Anharmonicity, the long free paths of sound waves, any electrons' heat and a film's interfaces are left out.", "known_error": "It usually reads low, and it failed its check on films. For about 55 bulk oxide glasses at room temperature, it gave a median 0.8 of the measured value, and 0.65 to 1.1 for eight in ten. About a quarter of those were measured as diffusivities, which we multiplied by our own heat capacities. For 19 oxide and nitride films the median was 0.8 too, but that range was 0.5 to 1.6, and it predicted the changes between one laboratory's films no better than assuming none. In–Zn and In–Ga–Zn oxides read 0.45 to 0.75, and no oxide of Hf or Zr could be checked. Other temperatures are nearly unchecked, and the cold values can be much lower still, as Si₃N₄'s was at 100 K.", "numerical_tests": "In tests on three to fourteen oxide cells each, other k-points, a higher cutoff or HSE06 moved the value at 300 K by under 2%. Twice the atoms moved Al₂O₃'s by 2%, and SiO₂'s by −1 ± 8%. VASP's force constants, with our own sum, agreed within 3% in two cells.", "cautions": ["Some of these results are doubtful; see the notes after them."], "at_300_k_w_per_m_k": 0.932, "its_standard_error_over_the_cells": 0.03, "by_cell_at_300_k_w_per_m_k": {"1": 0.894, "2": 0.838, "3": 0.948, "4": 1.04, "5": 0.912, "6": 0.959}, "thermal_diffusivity_at_300_k_mm2_per_s": 0.541, "by_temperature_w_per_m_k": {"100 K": 0.462, "150 K": 0.643, "200 K": 0.77, "250 K": 0.862, "300 K": 0.932, "400 K": 1.03, "500 K": 1.09, "600 K": 1.13}, "notes_on_the_results": {"cautions": ["In cell 6, some interpolated modes away from Γ are imaginary, and are left out."]}}, "minimum_thermal_conductivity": {"method": "Cahill and Pohl's formula, for comparison, with the speeds of sound from Voigt's averages of VASP's r²SCAN+rVV10 elastic constants. For those a learned potential proposed how the ions follow a strain.", "known_error": "For about 75 oxides and nitrides, the value at 300 K was a median 1.0 times the measured one, and 0.7 to 1.6 for eight in ten. Such cells' Young's moduli average about a fifth under the measured ones, so the speeds are probably a tenth low.", "longitudinal_and_transverse_speeds_km_per_s": [5.85, 3.48], "at_300_k_w_per_m_k": 1.0, "at_high_temperature_w_per_m_k": 1.2}, "thermodynamics": {"method": "Our harmonic sums over the same r²SCAN+rVV10 modes of our DFT code, at constant volume.", "known_error": "They weren't checked against measurements. They leave out anharmonicity, expansion, the glass transition and the configurational entropy.", "heat_capacity_j_per_g_k": {"100 K": 0.263, "150 K": 0.412, "200 K": 0.538, "250 K": 0.643, "300 K": 0.732, "400 K": 0.868, "500 K": 0.961, "600 K": 1.03}, "vibrational_entropy_at_300_k_j_per_k_and_mole_of_atoms": 14.3, "zero_point_energy_mev_per_atom": 103.0}, "vibrations": {"method": "Our sums over the same harmonic r²SCAN+rVV10 modes and Allen–Feldman diffusivities of our DFT code, with the cells pooled. A participation ratio is 1 where all atoms share a mode's energy equally.", "known_error": "They weren't checked against measurements. In four cells of various glasses, VASP's wavenumbers agreed within about 5 cm⁻¹ (root mean square). So small a cell describes the lowest band poorly, and overstates a localised mode's participation ratio.", "columns": ["per cent of the modes", "their mean diffusivity in mm²/s", "per cent of the conductivity at 300 K", "their mean participation ratio at Γ", "per cent of the infrared intensity at Γ, by the Born charges of every cell"], "by_wavenumber_per_cm": {"0 to 100": [6.3, 0.942, 18.1, 0.45, 0.2], "100 to 200": [11.7, 0.785, 27.2, 0.47, 0.6], "200 to 300": [11.6, 0.625, 19.9, 0.47, 1.1], "300 to 400": [13.2, 0.475, 15.4, 0.49, 3.9], "400 to 500": [12.5, 0.328, 8.8, 0.46, 11.5], "500 to 600": [5.3, 0.291, 2.8, 0.41, 2.6], "600 to 700": [4.6, 0.388, 2.6, 0.37, 2.8], "700 to 800": [6.8, 0.313, 2.4, 0.3, 4.5], "800 to 900": [6.6, 0.168, 1.1, 0.22, 5.5], "900 to 1000": [3.0, 0.061, 0.1, 0.09, 12.1], "1000 to 1100": [8.8, 0.166, 0.7, 0.2, 38.9], "1100 to 1200": [7.2, 0.261, 0.7, 0.24, 13.5], "1200 to 1300": [2.7, 0.243, 0.2, 0.11, 2.8]}}, "dielectric_response": {"method": "Perturbation theory in r²SCAN+rVV10 by our DFT code, on a shifted 2×2×2 mesh, with the ions' part from the harmonic modes at Γ. One soft mode can dominate that part in a cell, so these are medians over every cell.", "known_error": "These weren't themselves checked against measurements. In 356 oxide cells both constants were a median 2% above those of a method in VASP, whose static constant erred by about 25% against measured oxides. That one was 1.6 to 1.8 times too high for five of nine films with much La or Zr, and only 0.4 to 0.6 of the four highest measured constants, those of Nb₂O₅, SrTa₂O₆, LaLuO₃ and a bismuth borate.", "electronic_dielectric_constant": 2.23, "static_dielectric_constant": 4.43, "mean_born_charges_e": {"Ca": 2.31, "O": -1.62, "Si": 3.2}}, "run_times": ["r²SCAN+rVV10 relaxation, perturbation theory with a field and Allen–Feldman sums in our DFT code, 6 runs (100 atoms): 381 to 490 s each on 16 vCPUs (AMD EPYC)."]}